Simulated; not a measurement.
{"formula": "Zn2Si2As3P", "space_group": "C2", "property": "vacancy", "of": {"defect": "Zn vacancy", "charge": 0}, "method": {"name": "r²SCAN supercell, relaxed in a fixed cell", "program": "dft", "known_error": "In 25 pure metals the vacancy's energy was 0.3 eV from the measured one on average and up to 1.1 eV off, and five vacancies other than O's in compounds with a gap were 0.2 to 1.1 eV too low; no alloy or metallic compound was checked, and of magnetic compounds only two oxides, whose O vacancies were 0.3 and 0.9 eV too high."}, "notes": ["It is in a supercell of 64 atoms that repeats every 11.1 Å.", "In the compound the chemical potential of Zn is at most its element's, and wherever it is lower, the vacancy costs less by as much.", "This functional tends to spread holes that may really be localised, with a distortion and a deep level, and no starting structure was made to localise a single one.", "Only the neutral defect was calculated, though in a crystal with a gap a charged one may cost less.", "The remaining notes are on the crystal's structure and ground state.", "The gap in r²SCAN is typically 20 to 30% too narrow, by our tests."], "caution": "Some of these results are doubtful; see the notes after them.", "values": {"formation_energy_with_its_atom_put_in_its_element_eV": 2.76, "the_same_with_no_atom_moved_eV": 3.1, "element_as": "hcp Zn (space group P6_3/mmc)", "change_of_net_moment_muB": 0.0}, "structure": {"cell": {"a": 12.112, "b": 5.557, "c": 5.537, "beta": 116.85}, "sites": [["Zn", "4c", 0.1212, 0, 0.8621], ["Si", "4c", 0.1232, 0.514, 0.3786], ["As", "2a", 0, 0.2726, 0], ["As", "4c", 0.2499, 0.7599, 0.2611], ["P", "2b", 0, 0.74, 0.5]], "relaxed_in": "r²SCAN", "starting_structure": "a calculated one from the Materials Project"}, "ground_state": {"method": "r²SCAN", "program": "dft", "energy_above_hull_meV_per_atom": 4, "magnetic_order": "none"}, "notes_on_the_results": {"notes": ["Relaxing moves the nearest atoms: 1 P by 0.12 Å inwards; 3 As by 0.21 Å inwards on average.", "The crystal's gap in r²SCAN is 1.43 eV, and the vacancy leaves 2.0 holes in the valence band or near it. Electrons or holes crowd the band of so small a cell, and an estimate of that, 0.16 eV, has been taken off the energy. Even so, the vacancy's energy can lie 0.5 eV from a lone one's.", "A learned potential (PET-OMat) gave DFT its first guess, and found no other low minimum by pushing the atoms around this vacancy. Four further starting structures for DFT had a new bond between two of the vacancy's anions. Those gave no clearly lower form."]}, "run_times": {"this_property": ["The learned potential PET-OMat, relaxations of a supercell with a vacancy (63 atoms, 1 defect position): 25 s on 16 vCPUs (AMD EPYC).", "r²SCAN relaxation in a fixed cell, 6 runs (4 k-points): from 20 s (63 atoms, 8 steps) to 51 s (63 atoms, 7 steps) on 16 vCPUs, summing to 3.6 min.", "r²SCAN single point, 12 runs (63 atoms): from 14 s (4 k-points) to 81 s (16 k-points) on 16 vCPUs, summing to 8.1 min.", "r²SCAN single point, 2 runs (8 atoms): 6 s (32 k-points) and 26 s (128 k-points) on 4 vCPUs (Intel Xeon).", "Together these used 3.3 vCPU-hours.", "Its runs, timed or not, include those on the perfect crystal, but not any shared ones behind its element's energy."]}}